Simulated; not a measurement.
{"formula": "Ni9Al2Te", "space_group": "P4/mmm", "property": "magnetocrystalline anisotropy and orbital moments", "method": {"name": "r²SCAN with spin–orbit coupling, in the projected form, by second variation, summed by tetrahedra, without the spins' canting", "program": "dft", "known_error": "On 20 ferromagnetic metals in our tests, given their measured structures and orders, it had the measured easy direction for 16 and the anisotropy constant within a factor of two for 10, but another order can reverse its sign. r²SCAN has no unique form for spins that can tilt. On 60 random magnets with small cells, in the DFT code but with smearing, older PAW data and coarser k-meshes, the spin–orbit part in its multicollinear form, which we trust less, differed from the projected form's by a median of 21%, and had the other sign for 6."}, "notes": ["The anisotropy is for 0 K, and includes the dipolar energy. We haven't tested the orbital moments against measurements.", "An element's sites are numbered as they come in the structure."], "caution": "Some of these results are doubtful; see the notes after them.", "structure": {"cell": {"a": 3.594, "c": 10.742}, "sites": [["Ni", "1a", 0, 0, 0], ["Ni", "2e", 0, 0.5, 0.5], ["Ni", "2g", 0, 0, 0.3386], ["Ni", "4i", 0, 0.5, 0.1787], ["Al", "2h", 0.5, 0.5, 0.3423], ["Te", "1c", 0.5, 0.5, 0]], "relaxed_in": "r²SCAN", "starting_structure": "a calculated one from the Alexandria database"}, "values": {"anisotropy_constant_MJ_per_m3": 0.058, "anisotropy_energy_meV_per_magnetic_atom": 0.0063, "easy_axis": "c", "direction_is_clear_of_the_k_point_error": false, "spin_magnetisation_T": 0.17, "orbital_moments_μB": {"spins along c": {"Ni1": -0.002, "Ni2": 0.02, "Ni3": 0.012, "Ni4": 0.027}, "spins along a": {"Ni1": 0.004, "Ni2": 0.017, "Ni3": 0.026, "Ni4": 0.016}}}, "ground_state": {"method": "r²SCAN", "program": "dft", "energy_above_hull_meV_per_atom": 75, "magnetic_order": "ferromagnetic", "kind_of_order_is_decided_in_this_method": false}, "notes_on_the_results": {"notes": ["Spin–orbit coupling is added to the collinear state by second variation. In r²SCAN the spin moments within atomic spheres are Ni2 0.29, Ni3 0.33, Ni4 0.27 μB.", "The easy axis comes out as c. Spins at right angles to it, along a, cost 0.0063 meV per magnetic atom more, so K = 0.058 MJ/m³, to within about 0.058 from the k-points and how they are summed. K is too near its error, so which direction is easier isn't settled.", "In meV per magnetic atom, the energy along a less that along c is made of −0.0062 from spin–orbit coupling in second variation with smearing, +0.0125 from removing the smearing and −0.0001 from the dipolar fields between the atoms (without a sample's shape). Half the change in each element's spin–orbit energy is Ni +0.0108, Al −0.0001, Te −0.0163. That splits what two elements cause together equally between them, and would add up to the first part if second order were exact. The shares leave out what removing the smearing adds, so they are at best a rough guide to which element causes the anisotropy.", "Orbital moments are means over a site's atoms, projected on orthogonalised (Löwdin) atomic orbitals, in second variation, and positive where parallel to the atom's spin.", "The anisotropy field 2|K|/M would be 0.87 T and the hardness 1.62, but no field, magnetic hardness or energy product is given as a value, since K's sign isn't settled.", "The dipolar part is summed over the spin density of the run without spin–orbit coupling. It leaves out each atom's field on itself, taking an atom to be all the points that lie nearest to it.", "In its projected form, r²SCAN sees the spin density only along the direction that is being tested, so a tilt of the spins away from that direction has no exchange field. Symmetry lets the spins cant when they lie along some of these directions. The projected form leaves out the energy of that canting, which can exceed the whole anisotropy, and reverse its sign.", "The finest k-mesh has 7,776 points. The directions' energies are summed on it by tetrahedra, which have no smearing but converge more slowly with the k-mesh. The density, the spin and orbital moments and the elements' shares have a Gaussian smearing of 0.1 eV. The PAW data and the cutoff, of 528 eV, are the defaults of the DFT code.", "The remaining notes are on the crystal's structure and ground state.", "The magnetic order is undecided, since the lowest states are too close to rank with confidence. DFT often gives a metal weak moments that the real one lacks, so this one's may not be real."]}, "run_times": {"this_property": ["r²SCAN single point (12 atoms, 288 k-points, spin-polarised): 29 s on 4 vCPUs (Intel Xeon).", "NumPy and SciPy, dipolar sum over the spin density: 6 s on 4 vCPUs (Intel Xeon).", "r²SCAN single point with force-theorem magnetic anisotropy, continued from the converged state, 2 runs (12 atoms, 288 k-points, spin-polarised): 4.1 min (2,304-point k-mesh for the non-self-consistent bands) and 7.6 min (7,776-point k-mesh for the non-self-consistent bands) on 4 vCPUs (Intel Xeon).", "Together these used 49 vCPU-minutes."]}}